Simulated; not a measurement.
{"formula": "Tl2HgSiSe4", "space_group": "I-42m", "property": "dielectric response", "method": {"name": "r²SCAN perturbation theory for the field, and r²SCAN+rVV10 finite displacements for the vibrations, at 0 K", "program": "dft", "known_error": "In our tests against measurements, in r²SCAN, electronic permittivities of main-group and closed-shell compounds were typically 4% too high (65 crystals), and static ones from 20 to 40 were 16% off (20, mostly measured at room temperature)."}, "notes": ["In our tests on crystals that have gaps under 1.5 eV and no Pb or Bi, the electronic permittivity was up to 40% off.", "The indices and the reflectance, at normal incidence, hold well below the gap and above the vibrations, and the polarisability is by Clausius and Mossotti's relation. A single permittivity is a mean over directions, and the single index and the reflectance follow from the mean electronic permittivity. The principal indices are listed lowest first, and the birefringence is their spread.", "Tensors have x along a and y in the plane of a and b, and a Born tensor is that of the atom at its site's listed position, with a row for each direction of the field.", "The listed frequencies are harmonic, at Γ and transverse, with each degenerate set given once. Stability away from Γ wasn't calculated.", "The static permittivity is for a cell that keeps its shape, so it leaves out any part from a piezoelectric strain.", "The values leave out spin–orbit coupling.", "The remaining notes are on the crystal's structure and ground state.", "Without spin–orbit coupling, a narrow gap in r²SCAN+rVV10 of a compound of Sb, Te, Hg or Tl can be too wide as well as too narrow.", "With spin–orbit coupling a gap in r²SCAN+rVV10 is usually too narrow, so it needn't be nearer the real one than the gap without."], "caution": "Some of these results are doubtful; see the notes after them.", "values": {"static_permittivity": 24.8, "electronic_permittivity": 8.63, "ionic_permittivity": 16.2, "refractive_index": 2.94, "principal_refractive_indices": [2.873, 2.873, 3.065], "birefringence": 0.192, "reflectance_below_the_gap": 0.242, "electronic_polarisability_Å3_per_formula_unit": 36.7, "static_permittivity_tensor": [[23.8, 0, 0], [0, 23.8, 0], [0, 0, 26.9]], "electronic_permittivity_tensor": [[8.25, 0, 0], [0, 8.25, 0], [0, 0, 9.39]], "born_charges_e": [{"site": "Tl", "mean": 2.34, "tensor": [[3.24, 0, 0], [0, 1.92, 0], [0, 0, 1.86]]}, {"site": "Hg", "mean": 2.47, "tensor": [[1.88, 0, 0], [0, 1.88, 0], [0, 0, 3.67]]}, {"site": "Si", "mean": 2.43, "tensor": [[1.76, 0, 0], [0, 1.76, 0], [0, 0, 3.77]]}, {"site": "Se", "mean": -2.4, "tensor": [[-2.2, -0.13, -0.26], [-0.13, -2.2, -0.26], [0.27, 0.27, -2.79]]}], "infrared_active_frequencies_cm-1": [25, 30, 30, 58, 110, 118, 136, 179, 389, 395], "permittivity_that_each_adds": [0.35, 1.06, 4.24, 8.28, 0.0, 0.88, 0.5, 0.4, 0.2, 0.31], "other_optical_frequencies_cm-1": [44, 91, 113, 159, 211], "highest_polar_longitudinal_frequency_cm-1": 415}, "structure": {"cell": {"a": 7.969, "c": 6.744}, "sites": [["Tl", "4c", 0, 0.5, 0], ["Hg", "2a", 0, 0, 0], ["Si", "2b", 0, 0, 0.5], ["Se", "8i", 0.1627, 0.1627, 0.294]], "relaxed_in": "r²SCAN+rVV10", "starting_structure": "a calculated one from the Materials Project"}, "ground_state": {"method": "r²SCAN+rVV10", "program": "dft", "energy_above_hull_meV_per_atom": 0, "magnetic_order": "none"}, "notes_on_the_results": {"notes": ["The least direct gap is only 1.11 eV in r²SCAN+rVV10, whose gaps are usually too narrow, so the electronic permittivity and the figures that grow with it may be too large. In our tests r²SCAN's ε∞ was 7% above measurement in GaAs, but 29% in Cu₂O, whose band edge has d states.", "Of the 16.2 that the ions add to the mean permittivity, 8.28 comes from the vibration at 58 cm⁻¹ (kinetic energy 48% Se and 46% Tl) and 4.24 from that at 30 cm⁻¹ (57% Tl, 23% Se and 17% Hg). The lowest vibration that adds 0.1 or more is at 25 cm⁻¹ (55% Tl and 38% Hg), and adds 0.35. The polar vibrations' mean frequency, weighted by what each adds and taken over inverse squares, is 43 cm⁻¹.", "The lowest optical vibration's kinetic energy is 55% Tl and 38% Hg, and the highest one's 85% Si and 14% Se."]}, "run_times": {"this_property": ["r²SCAN+rVV10 finite-difference Γ-point phonons with their ground state, 2 runs (8 atoms): 34 s (5×5×5 k-mesh) and 2.5 min (8×8×8 k-mesh) on 16 vCPUs (AMD EPYC).", "r²SCAN DFPT permittivity and Born charges with their ground state (8 atoms, 5×5×5 k-mesh, further k-points of its own for the field's response): 22 s on 16 vCPUs (AMD EPYC).", "Together these used 55 vCPU-minutes."]}}